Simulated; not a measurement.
{"material": "amorphous Si₀.₉Mg₀.₁O₁.₉ on GaN", "family": "amorphous insulators on GaN and silicon carbide", "design": {"channel": "GaN", "host": "Si", "guest": "Mg", "share": 0.1, "nitrogen": 0}, "what": "one cell of amorphous Si₀.₉Mg₀.₁O₁.₉", "formula": "Mg4O76Si36", "method": "Quenched from the melt with the learned potential PET-MAD, which also gave the vibrations, and relaxed with its cell in r²SCAN (our DFT code). The gap with vibrations is from one snapshot, so its difference from the gap at rest is noisy. A gap is at Γ. It passes over one filled level for every 20 anions, and up to as many empty ones that are spread over fewer than ten atoms. The optical permittivity is from r²SCAN in VASP.", "check_against_measurements": {"summary": "Barriers for holes were compared with 18 photoemission values from three groups, mostly of simple oxides on GaN. A change of insulator within one group's values was 0.63 eV off, against 1.03 eV for predicting no change, but among the metal oxides alone it was hardly better than predicting no change. Barriers for electrons failed the same check (1.6 eV off, no better than no change), and oxynitrides, the interface's own dipole and the other properties are unchecked.", "properties": {"barrier for holes": {"bar": "missed, with an error in a change of 0.63 eV, where 0.5 was allowed and predicting no change gives 1.03", "least_change_taken_as_resolved": "0.65 eV"}}, "failed": {"barrier for electrons": "an error in a change of 1.63 eV, against a bar of 0.50 and 1.60 for predicting no change"}}, "known_limit": "Against 12 measured cases on GaN and SiC, ten of this method's conduction edges were within about 0.8 eV, as often high as low. MgO's was about 3 eV too low, and that of an oxide of Al and Ti 1.5 eV too high. So a change in the barrier for electrons between insulators was no better than predicting none.", "caveats": ["By our own rule, a cell is partly crystallised if its cations' strongest Bragg peak is over half a perfect crystal's. Glassy ones have 0.15 to 0.4 of it, and some lie between.", "The hybrid's gaps of these glasses can miss those of real films by about 2 eV either way. Silica's is 9.9 eV against a measured 8.9 (Afanas'ev and Stesmans, 2000), and MgO's barriers on GaN are 2.3 eV for holes and 0.1 for electrons, against a measured 1.2 and 2.8 (Supardan and colleagues, 2019)."], "quench_ps": 13.8, "partly_crystallised": false, "density_g_cm3": 2.4, "optical_permittivity_zz": 2.244, "gap_ev": {"r2scan": 5.203, "hse06": 6.317, "dielectric_dependent_pbe0": 9.064, "dielectric_dependent_pbe0_with_vibrations": 8.417}, "cations": {"Mg": {"anions_around": 4.5, "median_bond_angstrom": 2.038}, "Si": {"anions_around": 4.0, "median_bond_angstrom": 1.619}}, "largest_force_left_ev_angstrom": 0.065, "structure_from_learned_potential": {"lattice_angstrom": [[11.739, 0.0, 0.0], [0.0, 11.739, 0.0], [0.0, 0.0, 11.739]], "sites_fractional": [["O", 0.2859, 0.0007, 0.5371], ["Mg", 0.5648, 0.1582, 0.0786], ["O", 0.0606, 0.8198, 0.113], ["O", 0.7995, 0.3768, 0.6006], ["Si", 0.0946, 0.4011, 0.811], ["O", 0.8266, 0.7698, 0.7066], ["Si", 0.7016, 0.61, 0.2146], ["O", 0.6104, 0.7508, 0.6619], ["Si", 0.5116, 0.4761, 0.7775], ["O", 0.4193, 0.3069, 0.5283], ["O", 0.3249, 0.7911, 0.6017], ["Si", 0.8588, 0.437, 0.9182], ["O", 0.2426, 0.2874, 0.0973], ["Si", 0.3598, 0.9885, 0.1986], ["O", 0.4917, 0.0274, 0.181], ["O", 0.3416, 0.9466, 0.3289], ["Si", 0.2362, 0.727, 0.5162], ["Si", 0.427, 0.1681, 0.8668], ["O", 0.4857, 0.0447, 0.8839], ["Si", 0.1925, 0.8303, 0.0568], ["O", 0.1331, 0.0332, 0.3841], ["O", 0.2664, 0.9532, 0.7582], ["O", 0.6964, 0.734, 0.282], ["O", 0.3677, 0.5141, 0.0251], ["O", 0.6374, 0.6985, 0.8804], ["Si", 0.8426, 0.0414, 0.4066], ["O", 0.1853, 0.8247, 0.4329], ["O", 0.0765, 0.0962, 0.6731], ["Si", 0.8226, 0.0958, 0.0542], ["O", 0.6617, 0.9858, 0.7729], ["O", 0.6141, 0.4165, 0.7076], ["Si", 0.0968, 0.4763, 0.2182], ["O", 0.4855, 0.834, 0.8253], ["O", 0.1318, 0.6698, 0.5841], ["O", 0.633, 0.506, 0.2726], ["O", 0.4123, 0.465, 0.3651], ["O", 0.0435, 0.5826, 0.2887], ["Si", 0.7883, 0.795, 0.371], ["Si", 0.1961, 0.2389, 0.9726], ["O", 0.1493, 0.5071, 0.7416], ["O", 0.8983, 0.7146, 0.3854], ["Si", 0.5254, 0.9594, 0.7816], ["Si", 0.2732, 0.5867, 0.0853], ["O", 0.4907, 0.25, 0.9549], ["Mg", 0.1701, 0.0414, 0.8504], ["Si", 0.0678, 0.1537, 0.3801], ["Si", 0.9156, 0.5898, 0.3311], ["O", 0.5726, 0.4846, 0.9106], ["O", 0.1499, 0.5201, 0.0998], ["O", 0.7692, 0.1205, 0.9264], ["O", 0.2419, 0.258, 0.6489], ["Si", 0.7272, 0.3366, 0.7116], ["O", 0.9911, 0.4464, 0.8898], ["O", 0.7344, 0.8082, 0.4967], ["Si", 0.9623, 0.0162, 0.6541], ["Si", 0.1096, 0.2257, 0.6308], ["O", 0.826, 0.9206, 0.3284], ["O", 0.0239, 0.6859, 0.7785], ["O", 0.2892, 0.6253, 0.4406], ["O", 0.9075, 0.01, 0.5282], ["Si", 0.641, 0.3665, 0.2576], ["Si", 0.0684, 0.6, 0.6813], ["O", 0.9951, 0.384, 0.2002], ["Si", 0.3744, 0.2941, 0.6578], ["Si", 0.9429, 0.7954, 0.7753], ["O", 0.5725, 0.3123, 0.366], ["O", 0.0438, 0.3114, 0.7166], ["O", 0.7997, 0.3556, 0.8261], ["O", 0.2996, 0.8934, 0.1156], ["O", 0.9117, 0.989, 0.0552], ["O", 0.5752, 0.3212, 0.1453], ["O", 0.0922, 0.156, 0.9542], ["O", 0.8689, 0.0634, 0.741], ["Si", 0.4383, 0.3331, 0.3935], ["Si", 0.237, 0.9517, 0.4192], ["O", 0.1331, 0.2268, 0.2847], ["O", 0.3148, 0.6181, 0.2175], ["O", 0.7164, 0.087, 0.4024], ["O", 0.8317, 0.3974, 0.0459], ["O", 0.7753, 0.3311, 0.2509], ["Si", 0.3323, 0.9267, 0.6455], ["O", 0.0732, 0.2278, 0.4983], ["Si", 0.5476, 0.722, 0.7796], ["Mg", 0.4777, 0.3985, 0.0323], ["O", 0.4762, 0.6068, 0.7552], ["Si", 0.8764, 0.3273, 0.1559], ["O", 0.2399, 0.7072, 0.0212], ["Si", 0.7353, 0.7315, 0.6112], ["O", 0.2954, 0.1578, 0.908], ["O", 0.7073, 0.0787, 0.1278], ["O", 0.3984, 0.4062, 0.7396], ["O", 0.6557, 0.6145, 0.0847], ["Si", 0.3032, 0.5422, 0.3322], ["O", 0.4368, 0.1962, 0.732], ["O", 0.8804, 0.4941, 0.4246], ["Si", 0.2546, 0.2231, 0.2209], ["O", 0.8946, 0.2001, 0.1083], ["O", 0.0062, 0.8955, 0.7033], ["O", 0.7941, 0.5584, 0.9108], ["O", 0.6963, 0.2022, 0.7202], ["Si", 0.9965, 0.8921, 0.0099], ["O", 0.1918, 0.3523, 0.8931], ["O", 0.8354, 0.5778, 0.2188], ["Mg", 0.6407, 0.0282, 0.2702], ["O", 0.3583, 0.2578, 0.307], ["O", 0.7539, 0.5984, 0.5788], ["Si", 0.7464, 0.094, 0.7922], ["O", 0.9601, 0.5324, 0.63], ["O", 0.2782, 0.096, 0.1771], ["O", 0.9365, 0.1268, 0.3477], ["Si", 0.6663, 0.5871, 0.9508], ["O", 0.4662, 0.9675, 0.6581], ["O", 0.2033, 0.4465, 0.3045], ["Si", 0.8484, 0.4991, 0.5586], ["O", 0.1295, 0.915, 0.9565], ["O", 0.9248, 0.8317, 0.9077]]}, "structure_after_r2scan": {"lattice_angstrom": [[11.704, -0.313, -0.347], [-0.313, 11.917, -0.154], [-0.347, -0.154, 11.548]], "sites_fractional": [["O", 0.2699, 0.9935, 0.547], ["Mg", 0.5607, 0.1591, 0.0764], ["O", 0.0588, 0.822, 0.1271], ["O", 0.7905, 0.3837, 0.5942], ["Si", 0.0918, 0.4088, 0.804], ["O", 0.8365, 0.7686, 0.703], ["Si", 0.7061, 0.6022, 0.2152], ["O", 0.6152, 0.7551, 0.6599], ["Si", 0.5134, 0.4792, 0.7694], ["O", 0.4235, 0.2985, 0.5262], ["O", 0.3148, 0.7894, 0.6126], ["Si", 0.8638, 0.4387, 0.9224], ["O", 0.2404, 0.2803, 0.087], ["Si", 0.3619, 0.992, 0.2043], ["O", 0.4936, 0.0305, 0.1841], ["O", 0.3438, 0.9643, 0.3389], ["Si", 0.2338, 0.7225, 0.513], ["Si", 0.4175, 0.1631, 0.8624], ["O", 0.481, 0.0463, 0.888], ["Si", 0.1875, 0.8234, 0.068], ["O", 0.1307, 0.0227, 0.3742], ["O", 0.2625, 0.9463, 0.7696], ["O", 0.6957, 0.7228, 0.282], ["O", 0.3608, 0.5147, 0.0294], ["O", 0.6524, 0.6947, 0.8774], ["Si", 0.8454, 0.0337, 0.4017], ["O", 0.1929, 0.8151, 0.4197], ["O", 0.0739, 0.1087, 0.6742], ["Si", 0.8278, 0.0964, 0.0501], ["O", 0.6593, 0.9961, 0.7773], ["O", 0.6109, 0.4227, 0.6976], ["Si", 0.0985, 0.4776, 0.2355], ["O", 0.5017, 0.8322, 0.8315], ["O", 0.1237, 0.6608, 0.5688], ["O", 0.6422, 0.4995, 0.2762], ["O", 0.4228, 0.4658, 0.3789], ["O", 0.0521, 0.5878, 0.301], ["Si", 0.7903, 0.7919, 0.3699], ["Si", 0.1886, 0.2333, 0.9573], ["O", 0.147, 0.5222, 0.7491], ["O", 0.9053, 0.7235, 0.3875], ["Si", 0.5254, 0.9602, 0.7894], ["Si", 0.2701, 0.5815, 0.0946], ["O", 0.483, 0.2505, 0.9528], ["Mg", 0.1538, 0.0281, 0.8443], ["Si", 0.0702, 0.1413, 0.367], ["Si", 0.9239, 0.5984, 0.3366], ["O", 0.5723, 0.4849, 0.9062], ["O", 0.1474, 0.5099, 0.1128], ["O", 0.7885, 0.1308, 0.9177], ["O", 0.2394, 0.2642, 0.6395], ["Si", 0.7191, 0.3426, 0.7038], ["O", 0.9941, 0.4474, 0.8883], ["O", 0.7389, 0.8082, 0.4949], ["Si", 0.9569, 0.0274, 0.6553], ["Si", 0.1059, 0.2322, 0.6216], ["O", 0.8164, 0.9151, 0.3193], ["O", 0.0466, 0.7149, 0.7717], ["O", 0.3025, 0.6254, 0.4536], ["O", 0.9171, 0.9978, 0.5218], ["Si", 0.6436, 0.3627, 0.2604], ["Si", 0.0697, 0.6124, 0.6832], ["O", 0.9948, 0.383, 0.2241], ["Si", 0.3746, 0.2894, 0.653], ["Si", 0.9494, 0.8037, 0.7828], ["O", 0.5773, 0.3137, 0.3704], ["O", 0.0414, 0.3252, 0.6951], ["O", 0.7945, 0.3633, 0.8232], ["O", 0.3021, 0.8848, 0.1287], ["O", 0.9132, 0.9902, 0.0564], ["O", 0.5702, 0.32, 0.1445], ["O", 0.0818, 0.1476, 0.9393], ["O", 0.8548, 0.0857, 0.7125], ["Si", 0.4443, 0.3337, 0.3943], ["Si", 0.2341, 0.9477, 0.4178], ["O", 0.135, 0.2123, 0.2716], ["O", 0.3229, 0.6118, 0.2293], ["O", 0.723, 0.0819, 0.4011], ["O", 0.8424, 0.3921, 0.0484], ["O", 0.775, 0.3259, 0.2519], ["Si", 0.3221, 0.9229, 0.655], ["O", 0.0721, 0.2197, 0.4849], ["Si", 0.5569, 0.7234, 0.7778], ["Mg", 0.4696, 0.3997, 0.0289], ["O", 0.4813, 0.6072, 0.7468], ["Si", 0.8781, 0.3244, 0.1633], ["O", 0.2256, 0.699, 0.0363], ["Si", 0.7351, 0.7314, 0.6073], ["O", 0.2845, 0.1549, 0.8948], ["O", 0.7074, 0.0767, 0.1121], ["O", 0.3988, 0.4023, 0.7368], ["O", 0.6539, 0.6067, 0.0839], ["Si", 0.3145, 0.5399, 0.3458], ["O", 0.4289, 0.1902, 0.7271], ["O", 0.8842, 0.5064, 0.4298], ["Si", 0.2543, 0.216, 0.2093], ["O", 0.9004, 0.1999, 0.1169], ["O", 0.9986, 0.9248, 0.7359], ["O", 0.8028, 0.5578, 0.9237], ["O", 0.6834, 0.2099, 0.7145], ["Si", 0.9955, 0.8923, 0.0218], ["O", 0.1859, 0.3469, 0.8819], ["O", 0.8414, 0.5802, 0.2184], ["Mg", 0.6497, 0.022, 0.2582], ["O", 0.3592, 0.2628, 0.2988], ["O", 0.7445, 0.6, 0.5712], ["Si", 0.7444, 0.1079, 0.783], ["O", 0.9473, 0.5472, 0.6487], ["O", 0.2819, 0.0919, 0.1656], ["O", 0.9367, 0.1105, 0.3333], ["Si", 0.6736, 0.5851, 0.9496], ["O", 0.458, 0.9642, 0.6653], ["O", 0.2058, 0.4473, 0.3233], ["Si", 0.841, 0.5073, 0.5601], ["O", 0.1277, 0.9102, 0.9678], ["O", 0.9225, 0.8202, 0.9179]]}, "run_times": ["r²SCAN and HSE06 on the channel's crystal in our DFT code (4 atoms): 11 s on 16 vCPUs (Intel Xeon).", "melt, quench and vibrations of the glass with PET-MAD, 6 runs (116 atoms): 1,085 to 1,237 s each on 4 vCPUs (Intel Xeon).", "r²SCAN relaxation of the glass in our DFT code, 6 runs (116 atoms): 180 to 485 s each on 16 vCPUs (AMD EPYC, Intel Xeon).", "levels of the glass in our DFT code, once with HSE06 and twice with dielectric-dependent PBE0, 6 runs (116 atoms): 208 to 313 s each on 16 vCPUs (AMD EPYC).", "melt and quench of the insulator on the channel with PET-MAD, 10 runs (299 atoms): 1,183 to 1,968 s each on 16 vCPUs (AMD EPYC).", "r²SCAN relaxation of the stack in our DFT code, 10 runs (389 atoms): 320 to 684 s each on 16 vCPUs (AMD EPYC)."]}